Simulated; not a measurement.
{"formula": "CeNiGe", "space_group": "P6_3/mmc", "property": "altermagnetism and spin splitting", "method": {"name": "r²SCAN", "program": "dft", "known_error": "Its classing of a given order agreed with a second analysis for all 137 antiferromagnets in our tests, so it is as sure as the calculated order and structure."}, "notes": ["These values belong to the calculated collinear order, which may well not be the real one, and another order would have others.", "The remaining notes are on the crystal's structure and ground state.", "r²SCAN leaves the 4f electron of trivalent Ce at the Fermi level, which can make an insulator a metal. A partly filled 4f shell has several states in r²SCAN, and a calculation can end in one that is up to 0.1 eV per atom above the lowest.", "In our tests on intermetallic compounds and pnictides of trivalent Ce, HSE06 closed so narrow a gap in about half, and widened it in most others. So the gap in r²SCAN can be too wide as well as too narrow, and the crystal may be a metal.", "r²SCAN can choose the wrong magnetic order, or give one to a crystal that really has none."], "caution": "Some of these results are doubtful; see the notes after them.", "values": {"is_altermagnet": false, "largest_spin_moment_within_a_sphere_μB": 0.41, "best_other_order_less_best_altermagnet_meV_per_magnetic_atom": -0.3}, "structure": {"cell": {"a": 4.17, "c": 7.67}, "sites": [["Ce", "2a", 0, 0, 0], ["Ni", "2c", "1/3", "2/3", 0.25], ["Ge", "2d", "1/3", "2/3", 0.75]], "relaxed_in": "r²SCAN", "starting_structure": "a measured one from the Crystallography Open Database"}, "ground_state": {"method": "r²SCAN", "program": "dft", "energy_above_hull_meV_per_atom": 0, "magnetic_order": "antiferromagnetic"}, "notes_on_the_results": {"notes": ["In the calculated order, spins are opposed in all of the Ce–Ce pairs at 3.84 Å and in 2/3 at 4.17 Å. The real crystal's pattern can be another.", "It isn't an altermagnet, since a translation takes one spin's atoms to the other's, which makes the two spins' bands the same at every k-point. Of the orders that were searched, the best altermagnet lies within 1 meV per Ce of it, which is too close to rank. That compares the best order of each sort on the structure and k-points of the search's rougher runs, and so leaves out what each gains by relaxing.", "The remaining notes are on the crystal's structure and ground state.", "The crystal's relaxation began in space group Pnma with 12 atoms in the primitive cell, and ended within 0.03 Å of the higher symmetry of space group P6_3/mmc."]}}